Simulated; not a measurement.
{"formula": "CaNi4Si2", "space_group": "P4_2/mnm", "property": "optical response and colour of a metal", "method": {"name": "r²SCAN", "program": "dft", "known_error": "In our tests on 21 metals, its reflectance near 633 nm missed the measured one by 4 percentage points in the median, but by 19 to 28 in copper, TiN and AuAl₂, and in an earlier test by 38 in VN."}, "notes": ["The spectrum is that of independent particles, without local fields or spin–orbit coupling. The free electrons' damping isn't calculated, but taken as 0.1 eV. The transitions between bands are smeared by 0.1 eV, and their lifetimes, which would smooth peaks and dips, are left out.", "A reflectance is a flat surface's at normal incidence, and the colour is that of its mirror reflection in daylight. They and ε are means over polarisations. The film is free-standing and has that mean ε, and the sunlight is AM1.5G. The sphere is far smaller than the wavelength, and a value for a range is a mean over photon energy.", "The lowest plasmon is taken as the first energy at which ε₁ rises through zero with an ε₂ under 2, or under 5 if that zero is sharp. The strongest peak of energy loss can lie far higher. Over 8 eV ε₁ often grazes zero, so the plasmon can be many eV wide, and another zero could have counted. Its energy hasn't been tested against measurement."], "values": {"unscreened_plasma_energy_of_free_electrons_eV": 3.64, "least_unscreened_plasma_energy_over_polarisations_eV": 2.61, "polarisation_of_plasmon_and_onset": "along c", "lowest_plasmon_eV": 16.77, "interband_onset_eV": null, "reflectance_percent": {"450 nm": 52, "550 nm": 59, "633 nm": 61, "650 nm": 62}, "permittivity_at_633_nm": {"ε1": -6.9, "ε2": 18}, "interband_ε2": {"0.5 eV": 72, "0.75 eV": 37, "1 eV": 28, "1.25 eV": 33, "1.5 eV": 31, "2 eV": 18, "3 eV": 8.7, "5 eV": 6.2}, "plasmonic_quality_−ε1/ε2_at_633_nm": 0.38, "colour_CIELAB": {"L*": 81, "a*": 0, "b*": 6, "C*": 6}, "sunlight_absorbed_by_an_opaque_piece_percent": 38, "daylight_through_a_10_nm_film_percent": 28, "width_of_hyperbolic_range_eV": 0.0, "absorption_of_a_small_sphere_in_water_um2_per_um3": {"400 to 700 nm": 21, "700 to 1350 nm": 4.3}, "mean_interband_ε2_from_800_to_2500_nm": 37}, "structure": {"cell": {"a": 7.163, "c": 3.6}, "sites": [["Ca", "2a", 0, 0, 0], ["Ni", "8i", 0.16, 0.583, 0], ["Si", "4f", 0.2745, 0.2745, 0]], "relaxed_in": "r²SCAN", "starting_structure": "a calculated one from the Alexandria database"}, "ground_state": {"method": "r²SCAN", "program": "dft", "energy_above_hull_meV_per_atom": 41, "magnetic_order": "none"}, "notes_on_the_results": {"notes": ["The free electrons' plasma energy is 3.64 eV (2.6 across c and 5.1 along c). The plasmon is given for light polarised along c, where the crystal conducts best. That polarisation's ε₁ first rises through zero at 3.42 eV, but with an ε₂ of 7.4 that is too damped to count as a plasmon. The lowest zero that is sharp, or has little loss, is the plasmon at 16.77 eV.", "For light polarised along c, the ε₂ of the transitions between bands is already over 1 at 0.3 eV, the lowest energy that is looked at, so no onset is given. A clear window, in which it stays under 1 just above the plasmon, is looked for only where the plasmon lies under 5 eV.", "At 633 nm, depending on the polarisation, it reflects 60% across c and 65% along c, a contrast of 5 points.", "The absorption of a small sphere of it in water has no strong, clear peak between 0.5 and 5 eV, but rises to 65 μm² per μm³ by 5 eV. The sphere's plasmon needs ε₁ near −3.5 and a small ε₂.", "From 4.61 eV to 6.30 eV, ε₁ is negative for one polarisation and positive for another, and that is the widest of several such stretches. But to count as hyperbolic it has to be larger in size than ε₂ in both, and no such range is 0.05 eV wide. Within that stretch it comes nearest at 5.39 eV, where ε is 1.4 + 5.3i across c and −1.3 + 4.8i along c."]}, "run_times": {"this_property": ["r²SCAN single point with independent-particle optics (14 atoms, 350 k-points, 175-point k-mesh for the optics, 202 bands, k·p interpolation between the k-points): 2.4 min on 4 vCPUs (AMD EPYC)."]}}